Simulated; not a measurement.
{"formula": "BaLaPd2Zn2", "space_group": "P-3m1", "property": "orbital make-up of the electronic states", "method": {"name": "r²SCAN, with Löwdin's projections of the states", "program": "our DFT code", "known_error": "In our tests on 61 crystals, our DFT code and VASP agreed within 0.05 eV on a centre and 1 point on a share nine times in ten, but another choice of orbitals often changes a share by 10 to 60% of itself, and typically moves a centre by 0.1 eV, or by 0.3 for an early metal's d and 0.7 for a metal's p."}, "notes": ["Our DFT code projects the states on free atoms' orbitals, made orthogonal by Löwdin's method, and our own script averages over energy, so counts and shares are approximate.", "A shell's centre is the mean energy of the middle 80% of its filled states, over all its element's atoms, and its marks are the means around their 10% and 90% points. Its count includes its share of the bonds, so a formally empty shell has one too.", "In our tests against measurement (in arXiv:1505.05245 and arXiv:2007.11150), r²SCAN put the d states of Zn and Cd 1.6 to 3.2 eV too high.", "Energies are from the Fermi level, and states are counted down to −12 eV, or −17 for Ba 5p, La 5d and Zn 3d. A shell may have gaps between its marks, so its centre is a mean and needn't be a level. Weight in a distant band can pull a mark far out, and the centre too.", "Densities of states are of both spins, and are converged to about 5%, except beside narrow peaks and in dips. Those at the Fermi level are averaged over about 0.1 eV, so beside a steep edge they take in its tail.", "The rest of the states lies in shells that aren't named, such as most elements' outer s, or in no orbital, as between the atoms. Most metals' empty p shells aren't projected on, so their neighbours' counts and shares take in part of that weight.", "The empty d shell of Ba is projected on for the shares, and not for the counts.", "The d shells of Ba and La are wide enough to take in part of the neighbours' states, so their weight in the filled states and at the Fermi level can be too high.", "The f shell of La is empty in the free atom, so its count is mixed in from other states, and its weight in the filled states and at the Fermi level depends much on the projection.", "These states are calculated without spin–orbit coupling, which would split Ba 5p."], "structure": {"cell": {"a": 4.504, "c": 8.404}, "sites": [["Ba", "1a", 0, 0, 0], ["La", "1b", 0, 0, 0.5], ["Pd", "2d", "1/3", "2/3", 0.2909], ["Zn", "2d", "1/3", "2/3", 0.7236]], "relaxed_in": "r²SCAN", "starting_structure": "a calculated one from the Alexandria database"}, "values": {"filled_shells": {"Ba 5p": {"electrons_per_atom": 6.0, "centre_eV": -13.98, "lower_mark_eV": -14.2, "upper_mark_eV": -13.9}, "La 5d": {"electrons_per_atom": 2.4, "centre_eV": -2.43, "lower_mark_eV": -5.4, "upper_mark_eV": -0.2}, "La 4f": {"electrons_per_atom": 0.2, "centre_eV": -2.01, "lower_mark_eV": -4.3, "upper_mark_eV": -0.2}, "Pd 4d": {"electrons_per_atom": 9.5, "centre_eV": -3.08, "lower_mark_eV": -4.0, "upper_mark_eV": -2.5}, "Zn 3d": {"electrons_per_atom": 10.0, "centre_eV": -7.45, "lower_mark_eV": -7.5, "upper_mark_eV": -7.4}}, "states_at_the_fermi_level_per_eV_per_atom": 0.71, "mean_states_per_eV_per_atom_in_ranges_from_the_fermi_level": {"−1.5 to 0 eV": 0.37, "−0.3 to 0 eV": 0.59, "0 to 0.3 eV": 0.65, "0 to 1.5 eV": 0.84}, "shares_at_the_fermi_level_percent": {"La 5d": 32, "Ba 5d": 21, "Pd 4d": 7, "La 4f": 2, "the rest": 37}, "states_at_the_fermi_level_per_eV_per_atom_of_its_element": {"Ba 5d": 0.9, "La 5d": 1.36, "La 4f": 0.1, "Pd 4d": 0.14, "Zn 3d": 0.008}}, "ground_state": {"method": "r²SCAN", "program": "our DFT code", "energy_above_hull_meV_per_atom": 6, "magnetic_order": "none"}, "notes_on_the_results": {"notes": ["Within 1.5 eV of the Fermi level the density of states, per eV and atom and averaged over about 0.1 eV, is highest (1.54) at +0.85 eV. It stays above half of that from +0.68 to +1.18 eV. Within 1.5 eV of the Fermi level it is lowest (0.25) at −0.45 eV."]}, "run_times": {"this_property": ["Our DFT code, r²SCAN single point with density of states, 2 runs (6 atoms, 405 k-points, 2,312-point k-mesh for the density of states): 15 to 17 s each on 16 vCPUs (AMD EPYC).", "Of these, the runs added for the analysis of the shells (methods run: r²SCAN) used 4.5 vCPU-minutes.", "Of these, the runs added for the analysis of the Fermi level (methods run: r²SCAN) used 4.0 vCPU-minutes.", "A calculation may also rest on runs that weren't added for it."]}}